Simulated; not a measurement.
{"formula": "V2PtSi2", "space_group": "P4/mbm", "property": "electric field gradients and quadrupole couplings", "method": {"name": "r²SCAN", "program": "dft", "known_error": "These runs use the DFT code's usual PAW data, as the ground state did."}, "notes": ["The gradients are for atoms at rest. Vzz is the tensor's principal value of largest size. A coupling is the size of eQVzz/h, for the isotope's tabulated quadrupole moment Q (Stone, IAEA, INDC(NDS)-0833, 2021).", "Spin–orbit coupling is left out, which can move the gradients at and beside Pt. In our tests it moved some heavy elements' by next to nothing, and Bi's in Bi₂Se₃ by over half.", "We haven't compared a gradient at Pt with measurement, so the known error doesn't cover it.", "The gradients are those of the magnetic state, whose order, uneven filling of the orbitals or slight distortion can give a site a gradient or an asymmetry that the structure's symmetry forbids. Where it makes a site's atoms differ, the largest is given. An NQR line leaves out the hyperfine field of that order, which would split it.", "The remaining notes are on the crystal's structure and ground state.", "r²SCAN can give a metal moments that are too large, or that the real one lacks, and can choose the wrong order.", "r²SCAN's large moments on V made several metals' volumes over 5% too large in our tests."], "caution": "Some of these results are doubtful; see the notes after them.", "structure": {"cell": {"a": 6.109, "c": 3.777}, "sites": [["V", "4g", 0.1646, 0.6646, 0], ["Pt", "2b", 0, 0, 0.5], ["Si", "4h", 0.367, 0.867, 0.5]], "relaxed_in": "r²SCAN", "starting_structure": "a calculated one from the Alexandria database"}, "values": {"sites": {"V": {"Vzz_1e21_V_per_m2": 2.17, "asymmetry": 0.21, "isotope": "51V", "quadrupole_coupling_size_MHz": 2.73, "highest_NQR_line_MHz": 0.583}, "Pt": {"Vzz_1e21_V_per_m2": 0.86, "asymmetry": 0.0, "Vzz_axis": "along c"}, "Si": {"Vzz_1e21_V_per_m2": 1.15, "asymmetry": 0.7}}}, "ground_state": {"method": "r²SCAN", "program": "dft", "energy_above_hull_meV_per_atom": 58, "magnetic_order": "antiferromagnetic"}, "notes_on_the_results": {"notes": ["By Löwdin's projections in the DFT code, Pt's d orbitals hold 8.94 electrons, and dxy + dx²−y² − (dxz + dyz)/2 − dz² is −0.23, with z along the axis of Vzz. These counts move charge from anions to cations, so they compare only between sites with like neighbours, and to about 0.03 electron. A positive imbalance makes Vzz more positive, but uneven p orbitals, which aren't counted, often outweigh it.", "The gradient at Pt is what is left of large parts that cancel.", "At V and Si, a coarser mesh of k-points may change the gradient by up to a quarter, or by 0.04 × 10²¹ V/m² where it is small."]}, "run_times": {"this_property": ["r²SCAN single point with electric field gradients (20 atoms, 720 k-points, spin-polarised): 4.9 min on 16 vCPUs (Intel Xeon).", "r²SCAN single point with electric field gradients on a coarser k-mesh as a check (20 atoms, 320 k-points, spin-polarised): 3.1 min on 4 vCPUs (Intel Xeon).", "r²SCAN single point (20 atoms, 320 k-points, spin-polarised): 34 s on 16 vCPUs (Intel Xeon).", "Together these used 1.7 vCPU-hours."]}}